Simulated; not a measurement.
{"formula": "Y7Cu3", "space_group": "P6_3mc", "property": "Bader charges", "method": {"name": "r²SCAN, with Bader's analysis of the density", "program": "our DFT code", "known_error": "In our tests on over 100 crystals, our DFT code's and VASP's mean charges of an element differed by 0.01 e in the median, and by about 0.3 e at most, in perchlorates, where our DFT code's match a calculation with all the electrons."}, "notes": ["Sites are numbered by element in the order of the structure's list, and are given only where an element's atoms differ by 0.05 e or more.", "A Bader charge is not an oxidation state: in a salt it's usually smaller, and in an alloy it also counts how the atoms share the space.", "Our own script averages the atoms' charges, and gives any maximum of the density on a bond between two like atoms of a non-metal or metalloid to those atoms.", "Electrons between the atoms, as in an electride, count as an atom's unless the density has a maximum there.", "The remaining notes are on the crystal's structure and ground state.", "r²SCAN can give a metal moments that are too large, or that the real one lacks, and can choose the wrong order."], "structure": {"cell": {"a": 9.863, "c": 6.315}, "sites": [["Y", "2b", "1/3", "2/3", 0], ["Y", "6c", 0.1271, 0.8729, 0.1787], ["Y", "6c", 0.46, 0.54, 0.5002], ["Cu", "6c", 0.1901, 0.8099, 0.76]], "relaxed_in": "r²SCAN", "starting_structure": "a calculated one from the Alexandria database"}, "values": {"mean_charges_e": {"Y": 1.01, "Cu": -2.35}, "charges_of_unlike_sites_e": {"Y1": 0.95, "Y2": 1.14, "Y3": 0.89}, "mean_basin_volumes_Å3": {"Y": 23.5, "Cu": 33.7}}, "ground_state": {"method": "r²SCAN", "program": "our DFT code", "energy_above_hull_meV_per_atom": 31, "magnetic_order": "ferromagnetic"}, "run_times": {"this_property": ["Our DFT code, r²SCAN single point with Bader charges (20 atoms, 200 k-points, spin-polarised): 2.1 min on 16 vCPUs (AMD EPYC)."]}}